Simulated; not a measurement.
{"formula": "MnRhTeO6", "space_group": "P-31c", "property": "phonon spectrum", "method": {"name": "harmonic phonons by finite displacements in r²SCAN+U", "program": "The DFT code for the forces and phonopy 4.13 for the interpolation, with our own scripts for the force constants and sums", "known_error": "In our tests on crystals that r²SCAN makes magnetic metals, the highest optical frequency at Γ, without any longitudinal shift, was typically 4% from the measured one and at worst 19% (12 crystals), but it gave a stable ferromagnet (hcp Co) a large imaginary mode in two programs."}, "notes": ["The force constants are from frozen waves at 6 distinct wavevectors, on a superlattice that is at least 10 Å across.", "Its magnetic state has less symmetry than its space group, as has any distortion that comes with it, which can split modes, and where it makes two kinds of one named point, the softer is listed.", "The electrons are smeared by 0.15 eV, which weakens any anomaly that comes from the Fermi surface.", "The sums over the modes are given whether or not the crystal survives to each temperature, and leave out anharmonicity, thermal expansion, the electrons' part and the spins' part.", "The forces are those of its calculated ferrimagnetic order at 0 K.", "The k-points can move a metal's low modes far: in our tests a denser mesh raised one by half in one metal, and made a large imaginary one real in another.", "An instability that the Fermi surface causes between the calculated wavevectors could be missed, as could a weak one to a uniform strain.", "The Debye temperature is that of a Debye spectrum with the same mean frequency, and can lie far from the usual one, which rests on the sound waves.", "The dispersion's lines are in the reciprocal axes of the conventional cell, and run from Γ up to the wave that doubles the primitive cell. A point with * is interpolated, which is least sure for the lowest branches, and can make a real mode imaginary. The moments make some equivalent directions unlike. Each line is only one of those, and its indices don't say which.", "The values leave out spin–orbit coupling.", "The remaining notes are on the crystal's structure and ground state.", "The magnetic orders were compared without spin–orbit coupling, which is strong on Rh, and can change which is lowest.", "r²SCAN+U can choose the wrong magnetic order, or give one to a crystal that really has none."], "caution": "Some of these results are doubtful; see the notes after them.", "values": {"has_imaginary_modes": false, "highest_frequency_cm-1": 656, "optical_frequencies_at_gamma_cm-1": [69, 70, 110, 164, 172, 172, 173, 194, 194, 200, 201, 217, 217, 259, 259, 273, 282, 304, 304, 309, 309, 339, 339, 341, 363, 363, 374, 453, 453, 468, 468, 524, 527, 527, 528, 528, 548, 553, 553, 554, 555, 587, 592, 592, 604, 614, 614, 626, 633, 652, 652], "frequencies_at_zone_boundary_cm-1": {"A": [43, 43, 44, 44, 78, 78, 173, 173, 189, 189, 189, 189, 192, 192, 234, 234, 234, 234, 272, 272, 309, 309, 309, 309, 354, 354, 354, 354, 361, 361, 459, 459, 460, 460, 530, 530, 530, 530, 538, 538, 550, 550, 565, 565, 565, 565, 597, 597, 630, 630, 640, 640, 640, 640], "M": [91, 100, 105, 107, 133, 144, 148, 162, 169, 174, 179, 194, 196, 219, 221, 230, 240, 241, 258, 267, 268, 272, 285, 297, 326, 341, 342, 349, 378, 392, 469, 474, 484, 486, 513, 520, 520, 521, 535, 538, 541, 551, 554, 577, 577, 599, 599, 614, 618, 625, 635, 639, 644, 651], "L": [100, 100, 107, 108, 135, 135, 158, 158, 168, 168, 181, 181, 212, 212, 222, 222, 246, 246, 256, 256, 275, 275, 307, 307, 323, 323, 343, 344, 385, 386, 472, 472, 487, 487, 514, 514, 520, 520, 535, 535, 546, 546, 572, 572, 579, 579, 606, 606, 628, 629, 638, 638, 644, 644]}, "dispersion_cm-1": {"(ζ, 0, 0)": {"ζ = 0": [0, 0, 0, 69, 70, 110, 164, 172, 172, 173, 194, 194, 200, 201, 217, 217, 259, 259, 273, 282, 304, 304, 309, 309, 339, 339, 341, 363, 363, 374, 453, 453, 468, 468, 524, 527, 527, 529, 529, 548, 553, 553, 554, 555, 587, 592, 592, 604, 614, 614, 626, 633, 652, 652], "ζ = 1/4*": [46, 65, 93, 98, 120, 122, 158, 160, 174, 180, 184, 185, 191, 196, 223, 224, 245, 248, 261, 273, 290, 303, 305, 318, 321, 333, 334, 357, 378, 382, 463, 468, 473, 478, 518, 518, 522, 526, 534, 536, 552, 552, 557, 572, 573, 591, 593, 607, 619, 630, 631, 641, 643, 651], "ζ = 1/2": [91, 100, 105, 107, 133, 144, 148, 162, 169, 174, 179, 194, 196, 219, 221, 230, 240, 241, 258, 267, 268, 272, 285, 297, 326, 341, 342, 349, 378, 392, 469, 474, 484, 486, 513, 520, 520, 521, 535, 538, 541, 551, 554, 577, 577, 599, 599, 614, 618, 625, 635, 639, 644, 651]}, "(ζ, ζ, 0)": {"ζ = 0": [0, 0, 0, 69, 70, 110, 164, 172, 172, 173, 194, 194, 200, 201, 217, 217, 259, 259, 273, 282, 304, 304, 309, 309, 339, 339, 341, 363, 363, 374, 453, 453, 468, 468, 524, 527, 527, 529, 529, 548, 553, 553, 554, 555, 587, 592, 592, 604, 614, 614, 626, 633, 652, 652], "ζ = 1/3*": [117, 117, 119, 121, 129, 130, 149, 150, 167, 171, 185, 185, 210, 212, 222, 223, 229, 236, 276, 277, 280, 280, 294, 298, 315, 315, 340, 340, 374, 394, 460, 466, 507, 507, 509, 510, 523, 526, 527, 531, 538, 539, 572, 573, 591, 594, 595, 601, 627, 634, 636, 638, 646, 647], "ζ = 1/2": [91, 100, 105, 107, 133, 144, 148, 162, 169, 174, 179, 194, 196, 219, 221, 230, 240, 241, 258, 267, 268, 272, 285, 297, 326, 341, 342, 349, 378, 392, 469, 474, 484, 486, 513, 520, 520, 521, 535, 538, 541, 551, 554, 577, 577, 599, 599, 614, 618, 625, 635, 639, 644, 651]}, "(0, 0, ζ)": {"ζ = 0": [0, 0, 0, 69, 70, 110, 164, 172, 172, 173, 194, 194, 200, 201, 217, 217, 259, 259, 273, 282, 304, 304, 309, 309, 339, 339, 341, 363, 363, 374, 453, 453, 468, 468, 524, 527, 527, 529, 529, 548, 553, 553, 554, 555, 587, 592, 592, 604, 614, 614, 626, 633, 652, 652], "ζ = 1/4*": [22, 22, 42, 62, 62, 102, 168, 173, 178, 178, 193, 194, 198, 198, 221, 221, 250, 250, 272, 277, 306, 306, 310, 310, 344, 344, 348, 361, 361, 371, 454, 455, 465, 466, 528, 528, 528, 529, 529, 549, 549, 553, 556, 556, 580, 580, 590, 602, 626, 626, 627, 632, 649, 649], "ζ = 1/2": [43, 43, 44, 44, 78, 78, 173, 173, 189, 189, 189, 189, 192, 192, 234, 234, 234, 234, 272, 272, 309, 309, 309, 309, 354, 354, 354, 354, 361, 361, 459, 459, 460, 460, 530, 530, 530, 530, 538, 538, 550, 550, 565, 565, 565, 565, 597, 597, 630, 630, 640, 640, 640, 640]}}, "density_of_states": {"bin_width_cm-1": 40, "percent_of_modes": [0, 2, 6, 5, 11, 6, 8, 7, 7, 4, 0, 5, 6, 12, 8, 9, 4]}, "mean_frequency_cm-1": 375, "mean_frequency_by_element_cm-1": {"Mn": 185, "Rh": 261, "Te": 227, "O": 451}, "debye_temperature_of_the_mean_frequency_K": 720, "widest_gap_cm-1": 54, "branch_groups": [{"branches": 30, "range_cm-1": [0, 399], "kinetic_energy_percent": {"O": 46, "Mn": 20, "Te": 18, "Rh": 16}}, {"branches": 24, "range_cm-1": [453, 656], "kinetic_energy_percent": {"O": 93}}], "zero_point_energy_meV_per_atom": 69.8, "vibrational_free_energy_meV_per_atom": {"50 K": 70, "100 K": 69, "200 K": 61, "298 K": 46, "600 K": -34, "1000 K": -196}, "vibrational_entropy_J_per_K_mol_atoms": {"50 K": 0.9, "100 K": 3.8, "200 K": 11.0, "298 K": 17.7, "600 K": 32.5, "1000 K": 44.6}, "isochoric_heat_capacity_J_per_K_mol_atoms": {"50 K": 2.2, "100 K": 6.8, "200 K": 14.3, "298 K": 18.6, "600 K": 23.0, "1000 K": 24.2}, "isochoric_specific_heat_at_298_K_J_per_g_K": 0.44, "mean_on_site_force_constant_N_per_m": {"Mn": 119, "Rh": 565, "Te": 558, "O": 214}, "rms_displacement_along_one_axis_at_298_K_Å": {"Mn": 0.075, "Rh": 0.061, "Te": 0.061, "O": 0.079}, "rms_displacement_along_one_axis_at_0_K_Å": {"Mn": 0.043, "Rh": 0.031, "Te": 0.029, "O": 0.054}, "rms_displacement_by_axis_at_298_K_Å": {"Mn": {"c": 0.078, "perpendicular to c": 0.073}, "Rh": {"c": 0.069, "perpendicular to c": 0.056}, "Te": {"c": 0.067, "perpendicular to c": 0.057}, "O": {"c": 0.083, "perpendicular to c": 0.077}}}, "structure": {"cell": {"a": 5.114, "c": 9.011}, "sites": [["Mn", "2b", 0, 0, 0], ["Rh", "2c", "1/3", "2/3", 0.25], ["Te", "2d", "2/3", "1/3", 0.25], ["O", "12i", 0.0075, 0.3564, 0.6321]], "relaxed_in": "r²SCAN+U (U = 1.7 eV on Mn)", "starting_structure": "a calculated one from the Alexandria database"}, "ground_state": {"method": "r²SCAN+U", "program": "dft", "energy_above_hull_meV_per_atom": 33, "magnetic_order": "ferrimagnetic"}, "notes_on_the_results": {"notes": ["The zone's boundary is listed only where a wave doubles the cell. The softest mode there has 35% of its kinetic energy on Te, 29% on Rh and 26% on O, and moves the atoms mostly perpendicular to c.", "It's calculated as a metal, without LO–TO splitting, so if the real crystal has a gap, the top of each band of modes may be too low.", "The remaining notes are on the crystal's structure and ground state.", "The crystal comes out as a metal with its U, which suits insulators: a U favours moments, and an order of charges or orbitals that would open a gap can be missed."]}, "run_times": {"this_property": ["r²SCAN+U single point, 134 runs (spin-polarised): from 23 s (18 atoms, 240 k-points) to 5.5 min (36 atoms, 120 k-points) on 16 vCPUs, summing to 3.3 h.", "phonopy, phonon spectrum and thermal properties from given force constants (18 atoms): 3 s on 4 vCPUs (Intel Xeon).", "phonopy, phonon density of states from given force constants (18 atoms): 2 s on 4 vCPUs (Intel Xeon).", "phonopy, phonon dispersion from given force constants (18 atoms): 1 s on 4 vCPUs (Intel Xeon).", "Together these used 53 vCPU-hours."]}}